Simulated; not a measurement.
{"formula": "MnCrO4", "space_group": "C2/m", "property": "magnetic ground state among collinear orders", "method": {"name": "r²SCAN+U (U = 1.7 eV on Mn and 1 eV on Cr)", "program": "dft", "known_error": "On oxides and halides with a U in our tests, it told rightly whether a magnet has a net moment or is an antiferromagnet in 158 of 184, missed measured ordered moments by 0.3 μB on average, and gave an order to 10 of 11 that really have none. Its competing phases and elements may have used any of our builds. Put on one zero, their energies agreed within 0.13 meV per atom in nine of ten, but about one magnetic run in fifty ended in another state."}, "notes": ["The moments are spins alone, and a site's is that within a sphere whose radius is about 0.4 of its atom's shortest bond.", "A label such as Mn1 counts that element's sites, in the structure's order.", "In our tests on oxides of divalent Mn or Ni, the gap in r²SCAN with a U was mostly too narrow, by up to 1.8 eV."], "caution": "Some of these results are doubtful; see the notes after them.", "structure": {"cell": {"a": 10.07, "b": 9.298, "c": 6.844, "beta": 103.63}, "sites": [["Mn", "4g", 0, 0.1857, 0], ["Mn", "4i", 0.2084, 0, 0.3697], ["Cr", "4h", 0, 0.255, 0.5], ["Cr", "4i", 0.274, 0, 0.911], ["O", "4i", 0.1439, 0, 0.0372], ["O", "4i", 0.2106, 0, 0.6698], ["O", "8j", 0.0447, 0.1561, 0.3193], ["O", "8j", 0.1313, 0.352, 0.6039], ["O", "8j", 0.1381, 0.3545, 0.0249]], "relaxed_in": "r²SCAN+U (U = 1.7 eV on Mn and 1 eV on Cr)", "starting_structure": "a calculated one from the Materials Project"}, "values": {"magnetic_order": "antiferromagnetic", "kind_of_order_is_decided_in_this_method": true, "net_moment_μB_per_formula_unit": 0.0, "site_moments_μB": {"Mn1": [4.09, -4.09], "Mn2": [4.04, -4.04], "Cr2": [0.12, -0.12], "O4": [0.03, -0.03]}, "list_of_orders": [{"order": "the ground state's order (spins opposed in none of the Mn1–Mn2 pairs at 3.36 Å, all of the Mn2–Mn2 pairs at 4.93 Å and none at 4.98 Å)", "energy_meV_per_magnetic_atom": -2.0}, {"order": "spins opposed in none of the Mn1–Mn2 pairs at 3.36 Å, all of the Mn2–Mn2 pairs at 4.93 Å and half at 4.98 Å", "energy_meV_per_magnetic_atom": -0.4}, {"order": "parallel spins", "energy_meV_per_magnetic_atom": 0}, {"order": "spins opposed in all of the Mn1–Mn2 pairs at 3.36 Å, none of the Mn2–Mn2 pairs at 4.93 Å and all at 4.98 Å", "energy_meV_per_magnetic_atom": 9.2}]}, "measured": ["Measured on Mn0.5Cr0.5O2 (alloy, orthorhombically distorted rutile, CaCl2 type, Pnnm): saturation moment per atom 0.107 μB."], "ground_state": {"method": "r²SCAN+U", "program": "dft", "energy_above_hull_meV_per_atom": 85}, "notes_on_the_results": {"notes": ["By their coarse meshes of k-points, the list's energies can be several meV off.", "Another structure of this formula, one built by analogy with a form of MnMoO₄, in space group P2/c, lies 39 meV per atom below the crystal.", "Another structure of this formula, a measured one (COD 4336422) in space group Cmcm, lies 17 meV per atom below the crystal.", "Spins are parallel out to 3.45 Å, and opposed in all of the Mn2–Mn2 pairs at 4.93 Å and in none at 4.98 Å.", "This is the lowest state found from 22 collinear starts. The list's distances and energies, per Mn, are from rougher runs with fewer k-points, on the structure relaxed from parallel spins. With the full k-points, and relaxed only where that promised a gain, this state lies 2.0 meV per Mn below parallel spins. Relaxing this order promised next to no gain, so its structure is the one to which the parallel start relaxed. The list leaves out further states, from +0.5 up."]}}